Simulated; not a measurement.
{"material": "amorphous Y₀.₈Ca₀.₂O₁.₄ on GaN", "family": "amorphous insulators on GaN and silicon carbide", "design": {"channel": "GaN", "host": "Y", "guest": "Ca", "share": 0.2, "nitrogen": 0}, "what": "one cell of amorphous Y₀.₈Ca₀.₂O₁.₄", "formula": "Ca8Y32O56", "method": "Quenched from the melt with the learned potential PET-MAD, which also gave the vibrations, and relaxed with its cell in r²SCAN (our DFT code). The gap with vibrations is from one snapshot, so its difference from the gap at rest is noisy. A gap is at Γ. It passes over one filled level for every 20 anions, and up to as many empty ones that are spread over fewer than ten atoms. The optical permittivity is from r²SCAN in VASP.", "check_against_measurements": {"summary": "Barriers for holes were compared with 18 photoemission values from three groups, mostly of simple oxides on GaN. A change of insulator within one group's values was 0.63 eV off, against 1.03 eV for predicting no change, but among the metal oxides alone it was hardly better than predicting no change. Barriers for electrons failed the same check (1.6 eV off, no better than no change), and oxynitrides, the interface's own dipole and the other properties are unchecked.", "properties": {"barrier for holes": {"bar": "missed, with an error in a change of 0.63 eV, where 0.5 was allowed and predicting no change gives 1.03", "least_change_taken_as_resolved": "0.65 eV"}}, "failed": {"barrier for electrons": "an error in a change of 1.63 eV, against a bar of 0.50 and 1.60 for predicting no change"}}, "known_limit": "Against 12 measured cases on GaN and SiC, ten of this method's conduction edges were within about 0.8 eV, as often high as low. MgO's was about 3 eV too low, and that of an oxide of Al and Ti 1.5 eV too high. So a change in the barrier for electrons between insulators was no better than predicting none.", "caveats": ["By our own rule, a cell is partly crystallised if its cations' strongest Bragg peak is over half a perfect crystal's. Glassy ones have 0.15 to 0.4 of it, and some lie between.", "The hybrid's gaps of these glasses can miss those of real films by about 2 eV either way. Silica's is 9.9 eV against a measured 8.9 (Afanas'ev and Stesmans, 2000), and MgO's barriers on GaN are 2.3 eV for holes and 0.1 for electrons, against a measured 1.2 and 2.8 (Supardan and colleagues, 2019)."], "quench_ps": 13.8, "partly_crystallised": false, "density_g_cm3": 4.35, "optical_permittivity_zz": 3.575, "gap_ev": {"r2scan": 3.565, "hse06": 4.524, "dielectric_dependent_pbe0": 5.509, "dielectric_dependent_pbe0_with_vibrations": 5.421}, "cations": {"Ca": {"anions_around": 5.25, "median_bond_angstrom": 2.319}, "Y": {"anions_around": 5.812, "median_bond_angstrom": 2.262}}, "largest_force_left_ev_angstrom": 0.034, "structure_from_learned_potential": {"lattice_angstrom": [[11.606, 0.0, 0.0], [0.0, 11.606, 0.0], [0.0, 0.0, 11.606]], "sites_fractional": [["Ca", 0.5203, 0.3209, 0.8065], ["O", 0.819, 0.8228, 0.3221], ["O", 0.3824, 0.0446, 0.4345], ["Y", 0.2646, 0.7062, 0.6324], ["Y", 0.6053, 0.6564, 0.9714], ["Y", 0.6608, 0.4723, 0.2727], ["Y", 0.1323, 0.7548, 0.1651], ["Y", 0.7146, 0.3903, 0.5655], ["O", 0.4052, 0.1968, 0.7091], ["O", 0.3494, 0.2691, 0.4683], ["O", 0.0836, 0.4224, 0.4388], ["Y", 0.6806, 0.9323, 0.2462], ["O", 0.6034, 0.1904, 0.9178], ["Y", 0.9568, 0.1975, 0.0882], ["O", 0.7846, 0.8359, 0.5907], ["Y", 0.583, 0.011, 0.9841], ["Y", 0.1934, 0.029, 0.0836], ["O", 0.3345, 0.5578, 0.5415], ["Ca", 0.0287, 0.4951, 0.6072], ["Y", 0.8547, 0.8841, 0.9515], ["O", 0.0481, 0.591, 0.2463], ["O", 0.8538, 0.2609, 0.9462], ["Y", 0.2429, 0.2442, 0.6233], ["O", 0.9132, 0.5115, 0.9394], ["Y", 0.7999, 0.5627, 0.7773], ["Ca", 0.8516, 0.6826, 0.1866], ["O", 0.6481, 0.4769, 0.8801], ["O", 0.6873, 0.2045, 0.6336], ["Y", 0.7549, 0.1984, 0.3353], ["Ca", 0.5169, 0.5798, 0.6506], ["Ca", 0.1562, 0.4442, 0.103], ["O", 0.4567, 0.7011, 0.0696], ["Y", 0.1901, 0.5813, 0.3856], ["O", 0.6985, 0.5658, 0.1132], ["Ca", 0.362, 0.0103, 0.7536], ["Y", 0.7699, 0.415, 0.0139], ["O", 0.9124, 0.1058, 0.7025], ["Y", 0.1947, 0.2751, 0.3319], ["O", 0.3218, 0.8745, 0.5902], ["O", 0.5616, 0.9952, 0.6336], ["Y", 0.3385, 0.7712, 0.9322], ["O", 0.7027, 0.8667, 0.0673], ["O", 0.5667, 0.8093, 0.3402], ["O", 0.1062, 0.6679, 0.5423], ["O", 0.0436, 0.3108, 0.2207], ["Y", 0.4864, 0.8998, 0.4906], ["Y", 0.6968, 0.7003, 0.4575], ["O", 0.5279, 0.3845, 0.6117], ["O", 0.2906, 0.4415, 0.2948], ["O", 0.2693, 0.1549, 0.204], ["O", 0.0382, 0.9075, 0.497], ["O", 0.0888, 0.9416, 0.221], ["Y", 0.6127, 0.8347, 0.7472], ["O", 0.7161, 0.5737, 0.6103], ["Y", 0.944, 0.4376, 0.3157], ["Y", 0.0475, 0.6747, 0.8979], ["O", 0.1921, 0.0695, 0.6687], ["O", 0.2091, 0.7211, 0.8034], ["O", 0.7258, 0.9868, 0.8451], ["O", 0.8007, 0.5679, 0.3441], ["O", 0.7403, 0.732, 0.8559], ["O", 0.1242, 0.1707, 0.4738], ["O", 0.8715, 0.0975, 0.4522], ["O", 0.5866, 0.3043, 0.3663], ["O", 0.2789, 0.8611, 0.0941], ["Y", 0.7535, 0.0227, 0.5756], ["O", 0.1825, 0.6303, 0.0244], ["Y", 0.9644, 0.2267, 0.564], ["Ca", 1.0, 0.3528, 0.849], ["Y", 0.9663, 0.7896, 0.6253], ["O", 0.0943, 0.3303, 0.6829], ["Y", 0.9479, 0.9606, 0.338], ["O", 0.9949, 0.0373, 0.9887], ["O", 0.555, 0.7528, 0.5854], ["O", 0.4797, 0.9075, 0.8753], ["Y", 0.4295, 0.434, 0.4351], ["O", 0.5125, 0.9934, 0.1651], ["O", 0.7927, 0.3436, 0.1959], ["Y", 0.071, 0.0239, 0.8115], ["O", 0.233, 0.991, 0.9001], ["O", 0.9877, 0.8558, 0.8035], ["O", 0.2689, 0.7332, 0.3041], ["Y", 0.7635, 0.1691, 0.8108], ["O", 0.0977, 0.2855, 0.9945], ["O", 0.8256, 0.0715, 0.2136], ["Ca", 0.4436, 0.1365, 0.2785], ["O", 0.9675, 0.7635, 0.0485], ["O", 0.6365, 0.055, 0.4094], ["Y", 0.4173, 0.8049, 0.2122], ["O", 0.9658, 0.6266, 0.7292], ["O", 0.5717, 0.5548, 0.4094], ["Y", 0.2035, 0.9934, 0.4952], ["O", 0.4859, 0.6818, 0.8171], ["O", 0.8459, 0.3302, 0.4438], ["Y", 0.5111, 0.1792, 0.5499], ["O", 0.856, 0.3844, 0.6945]]}, "structure_after_r2scan": {"lattice_angstrom": [[11.585, -0.319, -0.023], [-0.319, 11.583, -0.145], [-0.023, -0.145, 11.564]], "sites_fractional": [["Ca", 0.5233, 0.3135, 0.8023], ["O", 0.8165, 0.8215, 0.3205], ["O", 0.3853, 0.0355, 0.4272], ["Y", 0.2833, 0.7088, 0.6358], ["Y", 0.6125, 0.6642, 0.9821], ["Y", 0.6627, 0.4621, 0.2701], ["Y", 0.1342, 0.7568, 0.17], ["Y", 0.7183, 0.3933, 0.5624], ["O", 0.4065, 0.1905, 0.7004], ["O", 0.3491, 0.2619, 0.4609], ["O", 0.0791, 0.422, 0.4461], ["Y", 0.6808, 0.9241, 0.2443], ["O", 0.5989, 0.1867, 0.9178], ["Y", 0.9507, 0.2053, 0.0852], ["O", 0.7813, 0.8366, 0.5924], ["Y", 0.579, 0.0091, 0.9859], ["Y", 0.1897, 0.0293, 0.0843], ["O", 0.3312, 0.5478, 0.5464], ["Ca", 0.0509, 0.5018, 0.6196], ["Y", 0.8551, 0.8849, 0.9563], ["O", 0.0525, 0.5882, 0.2473], ["O", 0.851, 0.2629, 0.9377], ["Y", 0.2441, 0.239, 0.6202], ["O", 0.9098, 0.5181, 0.9348], ["Y", 0.8007, 0.5667, 0.7751], ["Ca", 0.8548, 0.6783, 0.1913], ["O", 0.6493, 0.4724, 0.8719], ["O", 0.6861, 0.2103, 0.6342], ["Y", 0.7529, 0.1927, 0.3296], ["Ca", 0.5182, 0.5701, 0.6629], ["Ca", 0.1588, 0.4531, 0.1095], ["O", 0.4581, 0.696, 0.0777], ["Y", 0.1937, 0.5835, 0.39], ["O", 0.6994, 0.56, 0.1131], ["Ca", 0.3541, 0.0099, 0.7593], ["Y", 0.7659, 0.4138, 0.0067], ["O", 0.9071, 0.1131, 0.6981], ["Y", 0.1924, 0.2725, 0.3304], ["O", 0.3207, 0.8816, 0.5918], ["O", 0.5724, 0.991, 0.6373], ["Y", 0.3428, 0.7499, 0.9383], ["O", 0.6939, 0.8482, 0.0657], ["O", 0.5635, 0.8055, 0.3426], ["O", 0.1207, 0.6754, 0.5459], ["O", 0.0394, 0.3048, 0.2275], ["Y", 0.4873, 0.8988, 0.4928], ["Y", 0.6902, 0.6983, 0.4575], ["O", 0.5284, 0.3808, 0.6053], ["O", 0.2866, 0.4437, 0.2966], ["O", 0.2704, 0.1605, 0.2003], ["O", 0.0311, 0.9053, 0.4916], ["O", 0.0965, 0.9384, 0.2319], ["Y", 0.6115, 0.8326, 0.7488], ["O", 0.7103, 0.5776, 0.6107], ["Y", 0.9441, 0.4362, 0.3176], ["Y", 0.0472, 0.6828, 0.8988], ["O", 0.1879, 0.0642, 0.6652], ["O", 0.2125, 0.7186, 0.8022], ["O", 0.7247, 0.9844, 0.858], ["O", 0.8027, 0.5642, 0.3475], ["O", 0.7441, 0.7341, 0.8541], ["O", 0.1227, 0.1664, 0.4723], ["O", 0.8728, 0.1018, 0.4459], ["O", 0.5852, 0.2946, 0.3599], ["O", 0.2796, 0.8625, 0.088], ["Y", 0.7573, 0.0225, 0.571], ["O", 0.1823, 0.6334, 0.0237], ["Y", 0.9652, 0.2383, 0.5587], ["Ca", 0.9976, 0.3611, 0.847], ["Y", 0.9675, 0.7937, 0.6265], ["O", 0.1031, 0.3287, 0.6877], ["Y", 0.9485, 0.9649, 0.3361], ["O", 0.9945, 0.0424, 0.9955], ["O", 0.5362, 0.7454, 0.589], ["O", 0.4722, 0.9031, 0.8745], ["Y", 0.427, 0.4325, 0.4353], ["O", 0.5169, 0.9919, 0.1673], ["O", 0.7945, 0.3396, 0.1883], ["Y", 0.0663, 0.0418, 0.8124], ["O", 0.2269, 0.0289, 0.9027], ["O", 0.9893, 0.8651, 0.8066], ["O", 0.2697, 0.7393, 0.308], ["Y", 0.7557, 0.163, 0.8081], ["O", 0.0888, 0.3058, 0.9972], ["O", 0.8231, 0.0656, 0.207], ["Ca", 0.4421, 0.1365, 0.2764], ["O", 0.9688, 0.7674, 0.0531], ["O", 0.6385, 0.0493, 0.4104], ["Y", 0.4166, 0.8111, 0.2127], ["O", 0.9691, 0.6348, 0.7277], ["O", 0.5718, 0.5497, 0.4005], ["Y", 0.203, 0.9867, 0.49], ["O", 0.4884, 0.6746, 0.827], ["O", 0.8404, 0.3281, 0.4385], ["Y", 0.5123, 0.1784, 0.5435], ["O", 0.8684, 0.3981, 0.6815]]}, "run_times": ["r²SCAN and HSE06 on the channel's crystal in our DFT code (4 atoms): 11 s on 16 vCPUs (Intel Xeon).", "melt, quench and vibrations of the glass with PET-MAD, 6 runs (96 atoms): 1,374 to 2,374 s each on 4 vCPUs (AMD EPYC).", "r²SCAN relaxation of the glass in our DFT code, 6 runs (96 atoms): 204 to 622 s each on 16 vCPUs (AMD EPYC, Intel Xeon).", "levels of the glass in our DFT code, once with HSE06 and twice with dielectric-dependent PBE0, 6 runs (96 atoms): 176 to 250 s each on 16 vCPUs (AMD EPYC).", "melt and quench of the insulator on the channel with PET-MAD, 10 runs (285 atoms): 653 to 2,272 s each on 16 vCPUs (AMD EPYC, Intel Xeon).", "r²SCAN relaxation of the stack in our DFT code, 10 runs (375 atoms): 393 to 1,110 s each on 16 vCPUs (AMD EPYC, Intel Xeon)."]}